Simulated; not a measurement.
{"film": "amorphous In–Ga–Zn oxide (In:Ga:Zn = 10:1:1)", "atoms_in_a_cell": {"In": 60, "Ga": 6, "Zn": 6, "O": 105}, "method": "Plane-wave PAW calculations in our DFT code, on periodic amorphous cells of about 72 metal atoms, which a learned potential quenched and r²SCAN relaxed. The other methods are single points there, and the nuclei are at rest. DD-PBE0 has 1/ε∞ of exact exchange, and HISS is a double range-separated hybrid. DD-RSH-CAM has Thomas and Fermi's range here, counting the d shells, which isn't fitted to ε(q) as the published method's is. In the gaps that share is 0.25 and that range 1.27 Å⁻¹, while for ε∞ DD-PBE0's share is 1.11 over r²SCAN's ε∞ of the cell. The structures are from the one k-point (¼, ¼, ¼), and the levels and masses from a 2×2×2 mesh that includes Γ. Permittivities are by perturbation theory, with the field on a shifted 2×2×2 mesh. The middle of the smooth cutoff is at 540 eV, or 510 in the hybrids and 570 in TASK, and the ageing's trials were at 330.", "film's_making": "The film is modelled by 7 cubic, periodic and stoichiometric cells of 177 atoms, with no surface and no hydrogen of their own. A learned potential cooled each from a melt, at 30 K/ps from 1,900 to 700 K, at no pressure. Most compositions were cooled more slowly, but those like this one then tend to crystallise. 1 more of this film's cells was dropped for beginning to crystallise. r²SCAN relaxed the cells to zero pressure, though a cube keeps a shear stress of about 1 GPa, and aged them: it put a vacancy (neutral, and +2) or a proton at each O, or a hydride beside each metal atom, relaxed, undid that and relaxed again, and kept any form that was over 0.04 eV lower with no O–O or metal–metal bond. A wider search can still find lower ones. A sputtered or ALD film isn't made so, and its structure may differ.", "definitions": "The gap is from the highest filled level to the lowest empty one. The former is a localised tail state, so it isn't a Tauc gap. An edge's zero is the electrostatic potential within 0.5 Å of the O nuclei, less the free atom's, as a mean. It depends on the PAW datasets, so only changes between films in one method mean anything. Those aren't band offsets, since the zero moves with O's neighbours, as a core level does. The mass is the mean of three at the conduction band's minimum, with no carriers. The ions' part is harmonic and at fixed strain, and one soft mode can raise it greatly, so a film's is its cells' median. A metal atom is bonded to each O within 2.65 Å for In, 2.4 for Ga and 2.5 for Zn. The number of atoms that a state is spread over is the inverse of the sum of their shares' squares. Bragg strength is the mean of the three largest |⟨exp(ik·r)⟩|², and crystal-like atoms are counted by Steinhardt's q₆, each for the more ordered of the cations and the anions. A cell that passed 0.35 or 25% was dropped.", "known_errors": "In one cell of InGaZnO₄, Γ alone gave gaps within 0.05 eV (1.1%) of this mesh's in r²SCAN, TASK, HSE06, PBE0, DD-RSH-CAM and G₀W₀, and finer meshes raised r²SCAN's ε∞ by 0.4%. G₀W₀'s gap there, at Γ, was 21% wider from HSE06 than from r²SCAN. Before any ageing, eight cells of InGaZnO₄ that were three times as large had mean gaps at Γ 11 ± 4% narrower in r²SCAN and 7 ± 2% in HSE06 than eight of this size (with standard errors). So the gap isn't converged in size, probably since a larger cell holds a deeper tail state. In r²SCAN those cells were 1.3 ± 0.8% denser, and their mean bonds 0.1 to 0.2% longer. For ten cells drawn at random across the films, r²SCAN in VASP (at 600 eV, with its own PAW datasets) gave gaps at Γ 1.2 to 2.7% narrower than our DFT code's, and pressures of 0.8 to 1.1 GPa, which our DFT code's stiffnesses turn into 0.8 to 1.2% more volume. With harder datasets, at 750 eV and Γ alone, one of them had −0.6 GPa.", "lab_check": "Against measured films, r²SCAN's densities of InGaZnO₄, In₂O₃ and Ga₂O₃ were 2.3% off and the peaks of six bond lengths 0.9% (root mean squares), within our bars of 5 and 2%. Ten measured gaps, of eight compositions from In:Ga:Zn 1:0:1 to Ga₂O₃, were compared with the nearest of ours. On average HSE06's were 21% too narrow, which misses our bar of 15%, r²SCAN's 56%, TASK's 25% and those of G₀W₀ on r²SCAN 6%, while HISS's were 8% too wide, DD-PBE0's 9% and DD-RSH-CAM's 34%. A measured gap is an extrapolated onset, which leaves out the tail states that set these. HSE06's changes with composition were off by 18% of the measured changes (0.14 eV), within our bar of 50%. With no bar set, for InGaZnO₄ and Ga₂O₃ the root of DD-PBE0's ε∞ was 3 to 5% under the refractive index at 620 to 980 nm, and that ε∞ with the ions' part was 1 and 10% over the static permittivity. The masses and edges weren't checked.", "cell": 2, "structure_in_r²SCAN": {"cube's_side_Å": 13.3122, "positions_Å": ["In 10.002 3.663 0.806", "In 2.228 2.801 0.406", "In 9.615 6.657 12.298", "In 6.473 10.859 7.208", "In 9.967 1.137 2.955", "In 0.565 5.397 6.208", "In 8.653 3.412 7.906", "In 2.697 6.131 1.167", "In 8.007 11.304 3.560", "In 4.305 10.934 4.189", "In 4.510 8.051 9.462", "In 4.852 4.311 12.604", "In 6.878 5.203 9.968", "In 11.779 8.166 10.340", "In 13.144 4.141 3.219", "In 8.668 13.244 6.394", "In 12.063 8.814 0.213", "In 2.212 12.919 2.518", "In 3.554 10.831 7.835", "In 12.699 0.375 4.241", "In 2.807 13.131 5.851", "In 1.477 8.436 8.200", "In 0.131 7.518 3.532", "In 10.658 6.521 1.955", "In 11.949 8.521 6.968", "In 8.021 8.866 0.965", "In 12.752 5.051 12.737", "In 1.936 12.571 12.494", "In 11.057 2.429 5.978", "In 0.893 2.682 10.855", "In 12.183 11.671 10.919", "In 12.363 12.177 1.231", "In 0.980 10.076 5.230", "In 5.079 7.967 2.511", "In 11.348 10.499 3.768", "In 7.527 12.583 0.799", "In 7.804 2.927 4.663", "In 4.649 8.309 12.745", "In 10.657 5.603 5.470", "In 12.459 4.505 8.842", "In 9.545 10.777 8.630", "In 5.913 0.539 3.495", "In 7.567 8.620 10.637", "In 1.440 13.199 9.503", "In 4.791 0.649 12.872", "In 10.308 0.926 12.611", "In 1.948 9.739 1.415", "In 9.763 6.466 8.658", "In 6.738 5.646 6.357", "In 1.790 6.284 10.779", "In 8.777 8.827 5.846", "In 5.230 2.250 6.800", "In 5.295 4.339 2.719", "In 11.115 1.041 9.209", "In 1.805 9.442 11.359", "In 4.772 11.219 11.177", "In 2.518 2.364 4.137", "In 4.138 7.984 6.030", "In 12.351 12.038 7.047", "In 4.194 2.720 9.986", "Ga 8.581 12.238 10.982", "Ga 7.308 2.507 1.353", "Ga 7.864 6.467 3.714", "Ga 2.808 5.355 4.179", "Ga 9.614 3.753 10.831", "Ga 6.268 13.226 9.149", "Zn 12.946 1.958 1.212", "Zn 3.407 5.421 7.596", "Zn 2.241 2.841 7.619", "Zn 7.397 2.000 11.359", "Zn 5.013 11.012 1.153", "Zn 7.115 6.003 0.467", "O 1.014 11.382 10.888", "O 2.822 6.810 8.836", "O 5.483 2.301 11.821", "O 3.929 3.851 4.211", "O 6.233 0.949 1.085", "O 7.791 3.196 9.838", "O 11.825 4.658 1.556", "O 0.308 4.795 10.658", "O 11.810 2.410 3.914", "O 8.462 2.268 13.107", "O 6.398 7.198 9.688", "O 8.436 5.161 11.382", "O 10.256 11.861 6.982", "O 10.998 1.722 1.099", "O 10.213 12.423 10.049", "O 11.816 6.602 8.863", "O 12.609 2.476 9.415", "O 6.359 2.546 3.106", "O 5.774 12.000 12.989", "O 2.666 6.300 5.742", "O 7.163 0.098 10.758", "O 9.407 3.949 5.812", "O 11.667 9.809 11.650", "O 5.830 9.253 0.991", "O 2.140 12.396 7.721", "O 6.560 1.136 5.479", "O 6.886 3.537 6.629", "O 2.911 0.747 0.616", "O 12.258 0.738 6.301", "O 3.347 8.115 1.217", "O 1.487 5.883 2.893", "O 0.082 10.142 7.224", "O 3.232 1.808 6.231", "O 1.257 2.849 2.297", "O 1.178 11.702 0.918", "O 8.003 5.528 8.069", "O 5.569 9.307 11.065", "O 12.005 10.261 1.811", "O 5.384 1.415 8.726", "O 1.303 4.015 4.808", "O 9.353 1.336 4.982", "O 10.251 4.342 9.151", "O 12.642 12.789 9.048", "O 8.120 9.539 7.640", "O 9.416 9.777 4.131", "O 1.446 9.086 3.397", "O 5.191 6.333 13.306", "O 2.567 9.305 6.517", "O 11.939 4.342 6.693", "O 9.681 6.334 3.755", "O 6.920 4.959 4.197", "O 5.080 9.259 7.603", "O 2.906 9.636 9.416", "O 5.216 11.675 9.116", "O 2.892 3.229 11.732", "O 1.439 5.794 12.883", "O 0.859 0.657 11.371", "O 8.249 10.772 1.573", "O 4.229 6.154 3.028", "O 6.445 4.122 0.889", "O 7.436 7.368 5.283", "O 8.849 2.905 2.482", "O 3.441 11.083 2.193", "O 0.234 2.995 12.980", "O 7.588 12.533 8.053", "O 8.141 13.300 2.752", "O 11.737 6.938 12.203", "O 11.063 12.638 3.063", "O 12.467 7.411 1.762", "O 7.657 11.510 5.551", "O 9.008 12.614 12.713", "O 10.828 4.189 12.226", "O 10.153 7.335 6.625", "O 4.084 3.675 7.992", "O 9.998 8.166 0.711", "O 9.088 5.572 0.845", "O 3.813 0.589 3.599", "O 4.630 11.758 6.174", "O 8.264 10.554 10.348", "O 3.667 4.170 1.078", "O 7.691 7.713 12.573", "O 2.272 1.867 9.309", "O 1.392 0.689 4.507", "O 12.488 5.827 4.438", "O 0.148 0.365 2.185", "O 9.776 1.623 7.658", "O 3.674 13.007 11.313", "O 0.816 8.998 13.162", "O 1.208 4.436 7.919", "O 9.507 7.680 10.343", "O 12.765 11.614 4.938", "O 4.988 4.667 10.559", "O 0.315 7.353 6.838", "O 4.867 8.943 4.326", "O 3.249 7.678 11.333", "O 7.146 7.271 2.239", "O 0.618 8.081 10.156", "O 9.997 1.870 10.819", "O 12.283 8.875 4.827", "O 5.920 11.742 3.068", "O 5.030 6.434 7.039", "O 11.870 12.828 12.652", "O 3.363 10.357 12.558", "O 2.339 11.552 4.553", "O 11.129 9.421 8.678"], "greatest_shear_stress_from_being_held_cubic_GPa": 1.5}, "network_in_r²SCAN": {"percent_of_atoms_by_their_number_of_bonds": {"In": {"4": 2, "5": 48, "6": 47, "7": 3}, "Ga": {"4": 50, "5": 50}, "Zn": {"4": 67, "5": 33}, "O": {"3": 34, "4": 66}}, "bonds'_quartiles_Å": {"In–O": [2.105, 2.167, 2.228], "Ga–O": [1.847, 1.889, 1.919], "Zn–O": [1.95, 1.994, 2.062]}, "percent_of_linked_polyhedra_that_share": {"a corner": 70, "an edge": 29, "a face": 1}, "radius_of_a_cell's_widest_void_to_the_nuclei_Å": 2.4, "Bragg_strength": 0.21, "percent_of_crystal-like_atoms": 8, "mean_Bader_charges_e": {"In": 1.93, "Ga": 1.93, "Zn": 1.31, "O": -1.29}}, "edge_states_in_HSE06": {"highest_filled": {"atoms_that_it_is_spread_over": 11, "percent_on": {"In": 5, "Ga": 0, "Zn": 7, "O": 89}}, "lowest_empty": {"atoms_that_it_is_spread_over": 162, "percent_on": {"In": 43, "Ga": 2, "Zn": 3, "O": 52}}}, "warnings_on_these_values": ["permittivities: soft_polar_mode"], "values": {"gap, in eV": {"r²SCAN": 1.1, "TASK": 1.99, "HSE06": 2.11, "HISS": 3.0, "DD-PBE0": 2.8, "DD-RSH-CAM": 3.52, "G₀W₀ on r²SCAN": 2.3}, "valence edge against a reference at the O atoms, in eV": {"r²SCAN": -10.41, "TASK": -10.92, "HSE06": -11.18, "HISS": -12.19, "DD-PBE0": -11.59, "DD-RSH-CAM": -12.35}, "conduction edge against a reference at the O atoms, in eV": {"r²SCAN": -9.31, "TASK": -8.94, "HSE06": -9.07, "HISS": -9.19, "DD-PBE0": -8.79, "DD-RSH-CAM": -8.83}, "electron's effective mass, in m₀": {"r²SCAN": 0.199, "TASK": 0.25, "HSE06": 0.222}, "optical permittivity ε∞": {"r²SCAN": 4.42, "DD-PBE0": 4.02}, "ions' part of the static permittivity": {"r²SCAN": 10.6}, "density, in g/cm³": {"r²SCAN": 6.6}, "mean In–O bond, in Å": {"r²SCAN": 2.18}, "mean Ga–O bond, in Å": {"r²SCAN": 1.901}, "mean Zn–O bond, in Å": {"r²SCAN": 2.035}, "mean number of bonds of In": {"r²SCAN": 5.52}, "mean number of bonds of Ga": {"r²SCAN": 4.5}, "mean number of bonds of Zn": {"r²SCAN": 4.33}, "mean number of bonds of O": {"r²SCAN": 3.66}}, "ageing_in_r²SCAN": {"trials": 873, "of_which_lowered_the_cell": 19, "lower_forms_taken": 11, "each_cell's_fall_in_energy_eV": [2.61], "like_trials_afterwards_at_random_sites": 24, "falls_of_over_0.04_eV_in_those": []}, "note_on_the_runs": "A run of the ageing, or of its test, holds dozens to hundreds of relaxations, of which only the longest gives the steps and atoms below. A figure in a warning there is one run's.", "run_times": ["anneals by molecular dynamics, and relaxations with a learned potential, and not DFT, 3 runs (177 atoms): 134 to 1,159 s each on one shared H100.", "r²SCAN relaxation of the atoms and the volume, in our DFT code, 3 runs (177 atoms): 10 to 11 s each on one H200.", "r²SCAN relaxations that age the cell, in our DFT code, 3 runs (176 to 178 atoms): 951 to 1,216 s each on one H200.", "permittivities by perturbation theory, in r²SCAN and then DD-PBE0, in our DFT code (177 atoms): 210 s on one H200.", "single points in r²SCAN, TASK, HSE06, HISS, DD-PBE0, DD-RSH-CAM, with the search for lower states, in our DFT code (177 atoms): 211 s on one H200.", "G₀W₀ on r²SCAN, in our DFT code (177 atoms): 45 s on one H200.", "effective masses by perturbation theory, in r²SCAN, TASK and HSE06, in our DFT code (177 atoms): 26 s on one H200.", "r²SCAN relaxations that test the cell's ageing, in our DFT code (176 atoms): 107 s on one H200."]}